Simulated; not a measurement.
{"formula": "NaNO3", "space_group": "R-3c", "property": "elastic stiffness", "method": {"name": "r²SCAN, from the stresses under strains of about 1% with the atoms relaxed, at 0 K", "program": "dft", "known_error": "In our tests of r²SCAN on semiconductors and insulators without moments, the bulk modulus was typically 6% from the measured one (167 crystals), and the shear modulus 4%, mostly too high (57)."}, "notes": ["The constants are the independent ones, in Voigt's notation, with x along a and y in the plane of a and b.", "The first three moduli are a polycrystal's, as Hill's means of Reuss's and Voigt's bounds, and they give the sound speeds and the Debye temperature. The hydrostatic bulk modulus is a single crystal's, in the limit of zero pressure. The minimum conductivity is Cahill's estimate of what vibrations alone would carry in the same solid fully disordered, at high temperature, and isn't the crystal's.", "An elastically stable crystal can still have unstable vibrations.", "The remaining notes are on the crystal's structure and ground state.", "The gap in r²SCAN is typically 20 to 30% too narrow, by our tests."], "caution": "Some of these results are doubtful; see the notes after them.", "values": {"bulk_modulus_GPa": 32.4, "shear_modulus_GPa": 15.7, "young_modulus_GPa": 40.6, "poisson_ratio": 0.29, "elastically_stable": true, "elastic_constants_GPa": {"C11": 69.7, "C12": 24.1, "C13": 20.9, "C33": 36.6, "C44": 16.7, "C14": 11.2}, "density_g_per_cm3": 2.32, "hydrostatic_bulk_modulus_GPa": 30.7, "bulk_modulus_bounds_GPa": [30.7, 34.2], "shear_modulus_bounds_GPa": [12.8, 18.6], "universal_anisotropy_index": 2.4, "bulk_over_shear_modulus": 2.06, "young_moduli_along_x_y_z_GPa": [42.5, 42.5, 27.3], "linear_compressibilities_along_x_y_z_per_TPa": [6.13, 6.13, 20.3], "longitudinal_sound_speed_km_per_s": 4.8, "transverse_sound_speed_km_per_s": 2.6, "mean_sound_speed_km_per_s": 2.91, "debye_temperature_K": 376, "minimum_lattice_thermal_conductivity_W_per_m_K": 1.1}, "measured": ["The measured bulk modulus is 25.8 GPa (quoted by Hazen and Finger, Journal of Applied Physics, 1979).", "The measured elastic constants are C₁₁ = 56.8 GPa, C₁₂ = 21 GPa, C₁₃ = 18 GPa, C₃₃ = 32.8 GPa, C₄₄ = 12 GPa and C₆₆ = 17.9 GPa, by ultrasonic pulse echo, on a single crystal (quoted by Yedukondalu and Vaitheeswaran, arXiv:1609.00473, 2016).", "Crystals usually soften as they warm, so a modulus that is measured at room temperature tends to lie below the true one at 0 K.", "Measured: C11 54.6 GPa (nitratine, single crystal, 298 K).", "Measured: C12 21.01 GPa (ultrasonic).", "Measured: C12 18.9 GPa (nitratine, single crystal, 298 K).", "Measured: C13 19.3 GPa (nitratine, single crystal, 298 K).", "Measured: C13 17.96 GPa (ultrasonic).", "Measured: C33 37.4 GPa (soda niter, single crystal, 298 K).", "Measured: C33 32.84 GPa (ultrasonic).", "Measured: C44 11.3 GPa (nitratine, single crystal, 298 K).", "Measured: C44 11.97 GPa (ultrasonic).", "Measured: bulk modulus 26.2 GPa.", "Measured: bulk modulus 25.8 GPa (nitratine, single crystal, diamond-anvil single-crystal XRD).", "Measured: density 2.257 g/cm³ (G0_1 type).", "Measured: density 2.261 g/cm³ (soda-niter).", "Measured: longitudinal speed of sound 5.31 km/s (298 K).", "Measured: shear modulus 12 GPa (nitratine, single crystal, 298 K, isotropic average)."], "structure": {"cell": {"a": 5.075, "c": 16.39}, "sites": [["Na", "6b", 0, 0, 0], ["N", "6a", 0, 0, 0.25], ["O", "18e", 0.2466, 0, 0.25]], "relaxed_in": "r²SCAN", "starting_structure": "a measured one from the Crystallography Open Database"}, "ground_state": {"method": "r²SCAN", "program": "dft", "energy_above_hull_meV_per_atom": 0, "magnetic_order": "none"}, "notes_on_the_results": {"notes": ["The crystal is so anisotropic that its polycrystal's shear modulus, and what follows from that, is only a rough guide."]}, "run_times": {"this_property": ["r²SCAN relaxation in a fixed cell for the elastic constants, 4 runs (10 atoms, 196 k-points): from 7 s (3 steps) to 9 s (4 steps) on 16 vCPUs (AMD EPYC), summing to 32 s.", "r²SCAN relaxation in a fixed cell for the elastic constants (10 atoms, 196 k-points, 1 step): 8 s on 4 vCPUs (AMD EPYC).", "Together these used 9.1 vCPU-minutes."]}}